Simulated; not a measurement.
{"formula": "Mg2ZnP2", "space_group": "P3m1", "property": "point defect", "of": {"defect": "Zn on Mg's site", "site": ["Mg", "1a", 0, 0, 0]}, "method": {"name": "HSE06 supercell at one k-point, with the atoms held where r²SCAN left them after a search in PBEsol, and corrected for its size", "program": "VASP 6.6.1, with our DFT code for the band gap and the permittivities, and pydefect 0.10.1 for the correction"}, "notes": ["VASP then ran HSE06 on one of the defect's structures and on the perfect cell, with the atoms held. Those are the states that were stable in r²SCAN or might become so, and the hybrid hasn't tested any other charge. The valence-band top is the perfect cell's highest level, moved by r²SCAN's step from its k-point to the true top, and the gap of 1.7 eV is HSE06's by our DFT code.", "An electron that might trap itself beside it wasn't sought. Only the nearest neighbours are listed, so longer bonds may be left out.", "The remaining notes are on the crystal's structure and ground state.", "The gap in r²SCAN is typically 20 to 30% too narrow, by our tests."], "values": {"host_band_gap_eV": 1.65, "stable_charges": [0], "transition_levels": []}, "structure": {"cell": {"a": 4.015, "c": 6.551}, "sites": [["Mg", "1a", 0, 0, 0], ["Mg", "1b", "1/3", "2/3", 0.3596], ["Zn", "1c", "2/3", "1/3", 0.7272], ["P", "1a", 0, 0, 0.6099], ["P", "1c", "2/3", "1/3", 0.1335]], "relaxed_in": "r²SCAN", "starting_structure": "a calculated one from the Materials Project"}, "ground_state": {"method": "r²SCAN", "program": "our DFT code", "energy_above_hull_meV_per_atom": 15, "magnetic_order": "none"}, "notes_on_the_results": {"notes": ["Charges from +2 to −2 were calculated, in a supercell of 50 atoms whose images lie 9.6 Å apart. There, at one mean-value k-point, away from Γ, VASP relaxed 17 defect structures with PBEsol, and then, with r²SCAN, the best at each charge that the defect held. A relaxation stops, often at its first step in the second functional, once it is predicted to gain under 4 meV more in the first or 8 meV in the second, and that gain is counted. One that runs out of steps may have up to 50 meV left. The size correction (after Kumagai and Oba) uses a static permittivity of 22 to 26 by axis. Of two sites it is on the one that is lowest at a charge of 0, by 0.86 eV in PBEsol. Its other charges were started only there, and on another site its levels may differ.", "The defect is neutral at every Fermi level, with no level found in the gap. No positive state was found to be stable in the gap. No negative state was found to be stable in the gap.", "Counting from the valence-band top, the study from r²SCAN's energies, in the same gap, has no level in the gap.", "At a charge of 0, it has 4 P at 2.40 to 2.49 Å and 3 Zn at 2.86 to 2.89 Å, where Mg had 4 P at 2.48 to 2.56 Å and 3 Zn at 2.93 Å."], "on_the_method": {"known_error": "This sort of defect wasn't checked systematically, but donors' levels deeper than 0.1 eV were 0.3 eV from measured ones on average, and anion vacancies' 0.5 eV."}}, "run_times": {"this_property": ["Our DFT code, r²SCAN single point (5 atoms, 144 k-points): 5 s on 4 vCPUs (AMD EPYC).", "Our DFT code, HSE06 single point with band energies (5 atoms, 196 k-points, bands at 3 k-points): 33 s on 16 vCPUs (AMD EPYC).", "Our DFT code, r²SCAN single point with band energies (5 atoms, 243 k-points, bands at 4 k-points): 6 s on 4 vCPUs (AMD EPYC).", "Our DFT code, r²SCAN DFPT Γ-point phonons, permittivity and Born charges with their ground state (5 atoms, 196 k-points, 600-point k-mesh for the density and further k-points of its own for the field's response): 52 s on 4 vCPUs (AMD EPYC 9R45).", "pydefect, finite-size charge corrections, 14 runs: 2 to 3 s each on 4 vCPUs (AMD EPYC), summing to 38 s.", "Its runs, timed or not, include those on the perfect crystal, and the semilocal search for the defect's structures."]}}